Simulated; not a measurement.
{"formula": "Fe3CuN", "space_group": "Pm-3m", "property": "band gap", "method": {"name": "HSE06, without phonons or spin–orbit coupling", "program": "dft", "known_error": "In our tests HSE06 left no gap in two magnets that are measured to have one of about 1 eV or more."}, "notes": ["The calculation keeps the crystal's symmetry, so it could miss a gap that needs orbitals or charges to order, or atoms to pair.", "The remaining notes are on the crystal's structure and ground state.", "r²SCAN can give a metal moments that are too large, or that the real one lacks, and can choose the wrong order."], "caution": "Some of these results are doubtful; see the notes after them.", "structure": {"cell": {"a": 3.785}, "sites": [["Fe", "3c", 0, 0.5, 0.5], ["Cu", "1a", 0, 0, 0], ["N", "1b", 0.5, 0.5, 0.5]], "relaxed_in": "r²SCAN", "starting_structure": "a calculated one, made by putting other elements into a structure from the Materials Project or the Crystallography Open Database and relaxing it with the learned potential PET-OMat"}, "values": {"band_gap_eV": 0.0}, "ground_state": {"method": "r²SCAN", "program": "dft", "energy_above_hull_meV_per_atom": 70, "band_gap_eV": 0.0, "magnetic_order": "ferromagnetic"}, "notes_on_the_results": {"notes": ["Neither spin has a gap at the Fermi level in HSE06.", "HSE06's state is the lower of two that were found with the d or f orbitals filled differently, by 40 meV per atom."]}, "run_times": {"this_property": ["HSE06 single point with band energies (5 atoms, 256 k-points, bands at 4 k-points, spin-polarised): 37 s on 16 vCPUs (AMD EPYC 9R45).", "PBEsol+U single point (5 atoms, 54 k-points, spin-polarised): 2 s on 4 vCPUs (AMD EPYC 9R45).", "PBEsol+U search for the lowest filling of the orbitals (5 atoms, 54 k-points, spin-polarised, light settings): 46 s on 4 vCPUs (Intel Xeon 6975P-C).", "PBEsol+U single point (5 atoms, 54 k-points, spin-polarised): 5 s on 4 vCPUs (Intel Xeon Platinum 8488C).", "HSE06 single point with band energies (5 atoms, 256 k-points, bands at 4 k-points, spin-polarised): 82 s on 16 vCPUs (Intel Xeon).", "Together these used 35 vCPU-minutes."]}}